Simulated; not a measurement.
{"formula": "MgZnSe2", "space_group": "P-4m2", "property": "point defect", "of": {"defect": "F on Se's site"}, "method": {"name": "r²SCAN+rVV10 supercell at one k-point, searched from several starting structures in PBEsol, corrected for its size, and set against HSE06's band edges, with the energies of the states that are stable or nearly so from a larger supercell of 96 atoms", "program": "VASP 6.6.1, with our DFT code for the band edges and the permittivity, and pydefect 0.10.1 for the correction", "known_error": "Twenty donors' levels were 0.15 eV from measured ones on average, but the seven deeper than 0.1 eV were 0.4 off and the worst 1.4; formation energies were 0.5 eV off for Schottky and Frenkel pairs, nearly all in halides, and a like calculation of neutral oxygen vacancies was 0.8 eV off; those tests had no larger supercell."}, "notes": ["Charges from +1 to −1 were calculated, in a supercell of 48 atoms whose images lie 10.8 Å apart. There, at one mean-value k-point, away from Γ, VASP relaxed eleven defect structures with PBEsol, and then, with r²SCAN+rVV10, the best at each charge that the defect held. A relaxation stops, often at its first step in the second functional, once it is predicted to gain under 4 meV more in the first or 8 meV in the second, and that gain is counted. One that runs out of steps may have up to 50 meV left. The size correction (after Kumagai and Oba) uses a static permittivity of 7.8 to 8.1 by axis.", "The remaining notes are on the crystal's structure and ground state.", "The gap in r²SCAN+rVV10 is typically 20 to 30% too narrow, by our tests."], "caution": "Some of these results are doubtful; see the notes after them.", "structure": {"cell": {"a": 4.08, "c": 5.817}, "sites": [["Mg", "1a", 0, 0, 0], ["Zn", "1c", 0.5, 0.5, 0.5], ["Se", "2g", 0, 0.5, 0.2629]], "relaxed_in": "r²SCAN+rVV10", "starting_structure": "an ordered model of a disordered alloy, made by putting other elements into a structure from the Materials Project or the Crystallography Open Database and relaxing it with the learned potential PET-OMat"}, "values": {"host_band_gap_eV": 2.94, "stable_charges": [1, -1], "transition_levels": [{"charges": "+1/-1", "above_valence_band_eV": 2.38, "below_conduction_band_eV": 0.56}], "formation_energy_with_fermi_level_at_valence_band_top_eV": {"+1": -0.32, "-1": 4.45}, "formation_energy_with_fermi_level_in_mid_gap_eV": 1.15, "growth_for_these_energies": {"favours_the_defect": "most", "chemical_potentials_from_elements_at_0_K_eV": {"F": -5.16, "Se": -1.66}, "in_equilibrium_with": ["the phases into which the crystal would decompose, in its place", "elemental Zn", "solid MgF₂ from the Materials Project"]}}, "ground_state": {"method": "r²SCAN+rVV10", "program": "our DFT code", "energy_above_hull_meV_per_atom": 30, "magnetic_order": "none"}, "notes_on_the_results": {"notes": ["Aligned by the mean electrostatic potential, HSE06's valence-band top lies 0.34 eV below r²SCAN+rVV10's, and its conduction-band bottom 0.18 eV above r²SCAN+rVV10's, whose gap is 2.42 eV with the supercell's settings. Unless it is said below, a deep level stays put while those edges move, so its depth changes by that edge's shift.", "With r²SCAN+rVV10, VASP also relaxed the states that are stable or nearly so in a larger supercell, of 96 atoms whose images lie 14.2 Å apart, and corrected them likewise. That changed their energies by +0.04 eV at +1, +0.06 eV at 0, +0.05 eV at 0 with the electron trapped and +0.08 eV at −1. The results include those changes, while the structures, the relaxation that follows a capture and any other state's energy are the first cell's. Counting from the valence-band top, the first cell alone gave (+1/−1) at 2.36 eV.", "The level (+1/−1) takes more than one electron at once (negative U), and there the charge 0 lies 0.17 eV higher with its electron self-trapped (and its self-interaction taken out).", "At a charge of +1, it has 2 Mg at 1.91 Å, where Se had 2 Zn at 2.46 Å and 2 Mg at 2.55 Å, and lies 0.9 Å off the site, and 2 Zn atoms have moved 0.6 to 0.7 Å away from the defect's site. At a charge of −1, it has 2 Mg at 1.88 Å, where Se had 2 Zn at 2.46 Å and 2 Mg at 2.55 Å, and lies 1.4 Å off the site, and 2 Zn atoms have moved 0.8 to 0.9 Å towards the defect's site.", "These energies put the crystal 30 meV per atom above its competing phases of other formulas, which is within the functional's error, so it is taken as level with them, which narrows the chemical potentials' range or fixes them.", "The following capture's numbers are only for information, and aren't settled, since one of its two states is never stable. At a charge of 0 the defect can capture a hole from the valence-band top, which frees 2.56 eV. The atoms then move, by 7.3 amu^½ Å in mass-weighted distance, and give 1.03 eV to phonons, so the emission peaks at 1.53 eV. Of that relaxation, 0.13 eV is the correction for the cell's size, mostly for the ions' polarisation beyond it. The motion and its forces are only those within the cell. By the forces that set off that motion, the phonons' mean energy is 21 meV, and so the Huang–Rhys factor is 50. That makes the band 0.34 eV wide at half its height in the cold, and 0.56 eV at 300 K. The two states' parabolas cross 0.57 eV up, which is the classical barrier to capture without light. Any error in HSE06's gap passes into these energies. This capture is at the level (+1/0), 2.56 eV above the valence-band top and 0.38 eV below the conduction-band bottom. That isn't among the levels above, since the state at a charge of 0 misses being stable by 0.17 eV where it comes nearest. In that state the electron traps itself. 44% of its orbital is on one Zn, with 32% in all on three Se nearby. The Zn's 3 bonds to Se, of 2.38 Å, lengthen by 0.17 Å. The Zn moves 0.86 Å relative to those neighbours.", "With the Fermi level at the valence-band top, the formation energy is 2.24 eV at a charge of 0. By these runs that charge is never stable.", "F₂ is taken as no richer than at 1000 K and 1 bar, and all else is at 0 K. With the Fermi level less than 0.32 eV above the valence-band top its energy is below zero, so it would form until it had pushed the Fermi level back.", "Only the nearest neighbours are listed, so longer bonds may be left out. HSE06 often makes so wide a gap too narrow, by a few tenths of an eV or, in the widest, by over 2 eV, so levels may lie further from one edge or both than is given, and one just inside the true gap may be missed. The edges' error also passes into the formation energies of charged states, and of those with a shallow or localised carrier.", "The remaining notes are on the crystal's structure and ground state.", "Another structure of this formula, one from Alexandria in space group Pna2_1, lies 6 meV per atom below the crystal."]}, "run_times": {"this_property": ["Our DFT code, r²SCAN single point, 2 runs (4 atoms): 5 s (96 k-points) and 6 s (392 k-points) on 4 vCPUs (AMD EPYC).", "Our DFT code, r²SCAN single point with band energies, 3 runs (4 atoms): from 4 s (96 k-points, bands at 3 k-points) to 8 s (96 k-points, bands at 78 k-points) on 4 vCPUs (AMD EPYC), summing to 17 s.", "Our DFT code, HSE06 single point with band energies (4 atoms, 108 k-points, bands at 1 k-point): 15 s on 16 vCPUs (AMD EPYC).", "Our DFT code, r²SCAN DFPT Γ-point phonons, permittivity and Born charges with their ground state (4 atoms, 150 k-points, further k-points of its own for the field's response): 31 s on 4 vCPUs (AMD EPYC).", "pydefect, finite-size charge corrections, 19 runs: 2 s each on 4 vCPUs, summing to 38 s.", "Its runs, timed or not, include those on the perfect crystal, and any on an element, but not those behind its hull of competing phases."]}}